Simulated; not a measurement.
{"formula": "YF3", "space_group": "P6_3/m", "property": "spin–orbit splittings at the band edges", "method": {"name": "r²SCAN with spin–orbit coupling", "program": "dft", "known_error": "In our tests on 11 semiconductors with no atom heavier than tellurium, r²SCAN's split-off energies were typically 5% under the measured ones (in Carrier and Wei, arXiv:cond-mat/0403409), while its gaps are usually too narrow, and its spin splittings have had only one test against measurement (Sakano et al., arXiv:1205.3005)."}, "notes": ["The bands, and so the gap, were made self-consistent with spin–orbit coupling, with no atom moved.", "The crystal has an inversion, which with time reversal keeps every level twofold, so no band's spins are split.", "The remaining notes are on the crystal's structure and ground state.", "The gap of a halide in r²SCAN is typically 25 to 35% too narrow, by our tests."], "values": {"r²SCAN_gap_without_the_coupling_eV": 8.91, "r²SCAN_gap_with_the_coupling_eV": 8.91, "valence_top_at": "M", "conduction_bottom_at": "Γ", "valence_spin_splitting_meV": 0, "valence_spin_splitting_coefficient_α_eV_Å": 0, "conduction_spin_splitting_meV": 0, "conduction_spin_splitting_coefficient_α_eV_Å": 0}, "structure": {"cell": {"a": 5.872, "c": 3.576}, "sites": [["Y", "2c", "1/3", "2/3", 0.25], ["F", "6h", 0.4053, 0.0855, 0.25]], "relaxed_in": "r²SCAN", "starting_structure": "a calculated one from the Open Quantum Materials Database"}, "ground_state": {"method": "r²SCAN", "program": "dft", "energy_above_hull_meV_per_atom": 18, "magnetic_order": "none"}, "notes_on_the_results": {"notes": ["Without the coupling, neither edge is a threefold level that lies clear of the other bands, so no split-off energy is given.", "The remaining notes are on the crystal's structure and ground state.", "The crystal lies 18 meV per atom above another structure of this formula, a measured one (COD 4124705) in space group Pnma."]}, "run_times": {"this_property": ["r²SCAN+SOC single point with band energies (8 atoms, 112 k-points, with a search for the band edges over many further k-points): 6 s on 16 vCPUs (AMD EPYC)."]}}